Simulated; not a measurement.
{"formula": "Ti2Nb4Si3C3", "space_group": "C2/c", "property": "electric field gradients and quadrupole couplings", "method": {"name": "r²SCAN", "program": "dft", "known_error": "In our tests on 74 crystals, 83 quadrupole couplings of various elements lay typically 10% from the measured ones, and within 25% four times in five, though small ones can be far off."}, "notes": ["The gradients are for atoms at rest. Vzz is the tensor's principal value of largest size. A coupling is the size of eQVzz/h, for the isotope's tabulated quadrupole moment Q (Stone, IAEA, INDC(NDS)-0833, 2021). A site's number counts its element's sites in the structure's order."], "caution": "Some of these results are doubtful; see the notes after them.", "structure": {"cell": {"a": 9.393, "b": 5.443, "c": 13.045, "beta": 103.88}, "sites": [["Ti", "8f", 0.0528, 0.0831, 0.9088], ["Nb", "8f", 0.1158, 0.4162, 0.0975], ["Nb", "8f", 0.2178, 0.4168, 0.4025], ["Si", "4e", 0, 0.6048, 0.25], ["Si", "8f", 0.1561, 0.0737, 0.2501], ["C", "4c", 0.25, 0.25, 0], ["C", "8f", 0.0821, 0.2461, 0.5]], "relaxed_in": "r²SCAN", "starting_structure": "a calculated one from the Open Quantum Materials Database"}, "values": {"sites": {"Ti": {"Vzz_1e21_V_per_m2": -0.4, "asymmetry": 0.27, "isotope": "49Ti", "quadrupole_coupling_size_MHz": 2.4, "highest_NQR_line_MHz": 0.51}, "Nb1": {"Vzz_1e21_V_per_m2": 1.76, "asymmetry": 0.43, "Vzz_axis": "at 62° to its shortest bond (to C)", "isotope": "93Nb", "quadrupole_coupling_size_MHz": 13.6, "highest_NQR_line_MHz": 2.23}, "Nb2": {"Vzz_1e21_V_per_m2": 1.64, "asymmetry": 0.63, "Vzz_axis": "along c", "isotope": "93Nb", "quadrupole_coupling_size_MHz": 12.7, "highest_NQR_line_MHz": 2.04}, "Si1": {"Vzz_1e21_V_per_m2": -6.77, "asymmetry": 0.18}, "Si2": {"Vzz_1e21_V_per_m2": -6.77, "asymmetry": 0.19}, "C1": {"Vzz_1e21_V_per_m2": -0.15, "asymmetry": 0.57}, "C2": {"Vzz_1e21_V_per_m2": 0.04}}}, "ground_state": {"method": "r²SCAN", "program": "dft", "energy_above_hull_meV_per_atom": 91, "magnetic_order": "none"}, "notes_on_the_results": {"notes": ["By Löwdin's projections, Nb1's d orbitals hold 4.22 electrons, and dxy + dx²−y² − (dxz + dyz)/2 − dz² is −0.03, with z along the axis of Vzz; Nb2's d orbitals hold 4.22 electrons, and dxy + dx²−y² − (dxz + dyz)/2 − dz² is −0.03, with z along the axis of Vzz. These counts move charge from anions to cations, so they compare only between sites with like neighbours, and to about 0.03 electron. A positive imbalance makes Vzz more positive, but uneven p orbitals, which aren't counted, often outweigh it.", "At Ti, Si1, Si2, C1 and C2, a coarser mesh of k-points may change the gradient by up to a quarter, or by 0.04 × 10²¹ V/m² where it is small.", "At C2 the asymmetry comes out as 0.66. Only Vzz is given as a value, and it shows only that the gradient is near zero, since in a metal so small a one may be mostly the k-mesh's noise."]}, "run_times": {"this_property": ["r²SCAN single point with electric field gradients, 2 runs (24 atoms): 19 s (576 k-points) and 20 s (288 k-points) on 16 vCPUs.", "r²SCAN single point (24 atoms, 288 k-points): 39 s on 16 vCPUs (Intel Xeon).", "Together these used 21 vCPU-minutes."]}}